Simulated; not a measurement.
{"material": "amorphous Sc₀.₉Ti₀.₁O₁.₅₅ on GaN", "family": "amorphous insulators on GaN and silicon carbide", "design": {"channel": "GaN", "host": "Sc", "guest": "Ti", "share": 0.1, "nitrogen": 0}, "what": "one cell of amorphous Sc₀.₉Ti₀.₁O₁.₅₅", "formula": "Sc38Ti4O65", "method": "Quenched from the melt with the learned potential PET-MAD, which also gave the vibrations, and relaxed with its cell in r²SCAN (our DFT code). The gap with vibrations is from one snapshot, so its difference from the gap at rest is noisy. A gap is at Γ. It passes over one filled level for every 20 anions, and up to as many empty ones that are spread over fewer than ten atoms. Our DFT code is version 0.2.0, and VASP is version 6.6.1, in our patched build r10. PET-MAD gives forces in two ways, as the gradient of its energy and by a quicker direct prediction, which needn't agree with it. This cell was quenched with the gradient, and the glasses in the method's own check against measurements with the direct forces. The optical permittivity is from r²SCAN in VASP.", "check_against_measurements": {"summary": "Barriers for holes were compared with 18 photoemission values from three groups, mostly of simple oxides on GaN. A change of insulator within one group's values was 0.63 eV off, against 1.03 eV for predicting no change, but among the metal oxides alone it was hardly better than predicting no change. Barriers for electrons failed the same check (1.6 eV off, no better than no change), and oxynitrides, the interface's own dipole and the other properties are unchecked.", "properties": {"barrier for holes": {"bar": "missed, with an error in a change of 0.63 eV, where 0.5 was allowed and predicting no change gives 1.03", "least_change_taken_as_resolved": "0.65 eV"}}, "failed": {"barrier for electrons": "an error in a change of 1.63 eV, against a bar of 0.50 and 1.60 for predicting no change"}}, "known_limit": "Against 12 measured cases on GaN and SiC, ten of this method's conduction edges were within about 0.8 eV, as often high as low. MgO's was about 3 eV too low, and that of an oxide of Al and Ti 1.5 eV too high. So a change in the barrier for electrons between insulators was no better than predicting none.", "caveats": ["By our own rule, a cell is partly crystallised if its cations' strongest Bragg peak is over half a perfect crystal's. Glassy ones have 0.15 to 0.4 of it, and some lie between.", "The hybrid's gaps of these glasses can miss those of real films by about 2 eV either way. Silica's is 9.9 eV against a measured 8.9 (Afanas'ev and Stesmans, 2000), and MgO's barriers on GaN are 2.3 eV for holes and 0.1 for electrons, against a measured 1.2 and 2.8 (Supardan and colleagues, 2019)."], "quench_ps": 13.8, "partly_crystallised": false, "density_g_cm3": 3.728, "optical_permittivity_zz": 4.291, "gap_ev": {"r2scan": 4.015, "hse06": 5.287, "dielectric_dependent_pbe0": 5.889, "dielectric_dependent_pbe0_with_vibrations": 5.351}, "cations": {"Sc": {"anions_around": 5.974, "median_bond_angstrom": 2.118}, "Ti": {"anions_around": 5.25, "median_bond_angstrom": 1.904}}, "largest_force_left_ev_angstrom": 0.06, "structure_from_learned_potential": {"lattice_angstrom": [[10.981, 0.0, 0.0], [0.0, 10.981, 0.0], [0.0, 0.0, 10.981]], "sites_fractional": [["Sc", 0.5297, 0.0696, 0.8365], ["O", 0.9173, 0.3426, 0.8773], ["O", 0.3165, 0.7577, 0.6023], ["Sc", 0.9326, 0.9826, 0.0783], ["Ti", 0.804, 0.6538, 0.8878], ["O", 0.8191, 0.8356, 0.0768], ["O", 0.398, 0.6956, 0.953], ["Sc", 0.3335, 0.0837, 0.5549], ["O", 0.0647, 0.093, 0.1657], ["O", 0.7501, 0.338, 0.5893], ["O", 0.5254, 0.5265, 0.0761], ["O", 0.5413, 0.0876, 0.2099], ["O", 0.0917, 0.4475, 0.3958], ["O", 0.2916, 0.0822, 0.2183], ["Sc", 0.6461, 0.8666, 0.0267], ["Sc", 0.6182, 0.7221, 0.3526], ["Sc", 0.6882, 0.4806, 0.1544], ["O", 0.5625, 0.3466, 0.2633], ["Sc", 0.1472, 0.8663, 0.5777], ["Sc", 0.8411, 0.9471, 0.4767], ["O", 0.4534, 0.9153, 0.7451], ["Sc", 0.6509, 0.4864, 0.6286], ["Sc", 0.197, 0.175, 0.068], ["Sc", 0.3298, 0.8547, 0.8837], ["O", 0.2586, 0.572, 0.1342], ["O", 0.2956, 0.8239, 0.209], ["O", 0.6146, 0.5936, 0.4857], ["Sc", 0.2142, 0.3733, 0.5114], ["O", 0.9972, 0.6215, 0.2292], ["O", 0.318, 0.3028, 0.1316], ["O", 0.7076, 0.0813, 0.4716], ["O", 0.2639, 0.3965, 0.6912], ["Sc", 0.4044, 0.216, 0.2918], ["Sc", 0.0235, 0.6237, 0.4191], ["O", 0.0715, 0.333, 0.1395], ["Sc", 0.9492, 0.4483, 0.0228], ["O", 0.1305, 0.4559, 0.9444], ["O", 0.5111, 0.8445, 0.4579], ["O", 0.1718, 0.0579, 0.6636], ["Sc", 0.8552, 0.7048, 0.6146], ["Sc", 0.535, 0.5777, 0.8915], ["O", 0.2295, 0.0021, 0.965], ["Sc", 0.5891, 0.9967, 0.3705], ["Sc", 0.6169, 0.2038, 0.5782], ["Sc", 0.4771, 0.4713, 0.4107], ["Sc", 0.8161, 0.9667, 0.771], ["O", 0.7241, 0.8531, 0.6226], ["Sc", 0.409, 0.9613, 0.146], ["O", 0.0257, 0.8667, 0.1961], ["O", 0.1687, 0.7312, 0.9809], ["Sc", 0.9095, 0.3707, 0.5097], ["Sc", 0.8636, 0.7602, 0.2413], ["Sc", 0.4258, 0.6741, 0.1412], ["O", 0.9613, 0.6144, 0.933], ["Sc", 0.0455, 0.1335, 0.5425], ["O", 0.5092, 0.3742, 0.5694], ["O", 0.8899, 0.5457, 0.5262], ["O", 0.5368, 0.8219, 0.1802], ["O", 0.7638, 0.5899, 0.7403], ["O", 0.6483, 0.7219, 0.9201], ["O", 0.5928, 0.4146, 0.8018], ["O", 0.2129, 0.6175, 0.7825], ["O", 0.3189, 0.5465, 0.5046], ["O", 0.7275, 0.6327, 0.238], ["O", 0.1453, 0.1997, 0.8815], ["O", 0.8914, 0.764, 0.4348], ["O", 0.4735, 0.1313, 0.441], ["O", 0.1704, 0.8708, 0.7771], ["O", 0.0409, 0.7221, 0.6256], ["Sc", 0.4235, 0.327, 0.7527], ["O", 0.4507, 0.6342, 0.3169], ["O", 0.881, 0.7889, 0.7983], ["Sc", 0.5395, 0.8029, 0.6367], ["Ti", 0.2478, 0.5708, 0.9484], ["O", 0.9132, 0.0306, 0.6325], ["O", 0.4333, 0.217, 0.9054], ["O", 0.8214, 0.3544, 0.1846], ["Ti", 0.3279, 0.6015, 0.6591], ["O", 0.6815, 0.1638, 0.7547], ["O", 0.49, 0.6251, 0.7077], ["O", 0.6419, 0.2856, 0.0199], ["O", 0.9707, 0.0073, 0.8939], ["O", 0.0427, 0.3129, 0.6203], ["O", 0.2178, 0.1939, 0.4711], ["O", 0.3781, 0.4624, 0.9007], ["Sc", 0.1369, 0.724, 0.1651], ["Sc", 0.1536, 0.967, 0.2987], ["O", 0.0361, 0.9758, 0.4411], ["O", 0.4534, 0.1587, 0.6778], ["Ti", 0.1258, 0.0344, 0.8349], ["O", 0.9423, 0.2193, 0.409], ["Sc", 0.46, 0.3468, 0.0281], ["O", 0.8239, 0.1041, 0.1606], ["Sc", 0.0616, 0.7284, 0.8197], ["Sc", 0.0934, 0.3467, 0.7961], ["Sc", 0.7339, 0.3074, 0.8581], ["Sc", 0.1968, 0.4263, 0.2316], ["O", 0.7658, 0.5124, 0.9891], ["O", 0.3273, 0.3733, 0.3551], ["O", 0.2757, 0.9389, 0.4513], ["O", 0.4661, 0.9486, 0.9791], ["Sc", 0.3353, 0.759, 0.4105], ["O", 0.6916, 0.9877, 0.9028], ["O", 0.1581, 0.7416, 0.3865], ["Sc", 0.6804, 0.2131, 0.1765], ["Sc", 0.9498, 0.2266, 0.2312], ["O", 0.7286, 0.8806, 0.3295]]}, "structure_after_r2scan": {"lattice_angstrom": [[11.094, 0.135, 0.131], [0.135, 11.056, -0.192], [0.131, -0.192, 10.682]], "sites_fractional": [["Sc", 0.5404, 0.0798, 0.8317], ["O", 0.9177, 0.3348, 0.8907], ["O", 0.2998, 0.7384, 0.5653], ["Sc", 0.9261, 0.9677, 0.078], ["Ti", 0.8026, 0.6766, 0.9097], ["O", 0.8245, 0.806, 0.0575], ["O", 0.3789, 0.7002, 0.9628], ["Sc", 0.3473, 0.0806, 0.5643], ["O", 0.0507, 0.0827, 0.1638], ["O", 0.7831, 0.3372, 0.6334], ["O", 0.5294, 0.5321, 0.0702], ["O", 0.5307, 0.0835, 0.1835], ["O", 0.0913, 0.4565, 0.4266], ["O", 0.2783, 0.0853, 0.2128], ["Sc", 0.6457, 0.8811, 0.0481], ["Sc", 0.6181, 0.7262, 0.3588], ["Sc", 0.6849, 0.4719, 0.1516], ["O", 0.5323, 0.34, 0.2299], ["Sc", 0.1464, 0.8634, 0.5715], ["Sc", 0.8422, 0.9538, 0.4735], ["O", 0.4468, 0.9489, 0.7145], ["Sc", 0.6855, 0.4959, 0.6119], ["Sc", 0.1796, 0.1835, 0.0799], ["Sc", 0.3612, 0.8506, 0.8534], ["O", 0.2637, 0.5699, 0.1425], ["O", 0.2796, 0.8337, 0.2043], ["O", 0.6388, 0.6652, 0.5336], ["Sc", 0.2165, 0.3601, 0.5338], ["O", 0.9998, 0.6039, 0.228], ["O", 0.302, 0.3078, 0.1316], ["O", 0.7097, 0.0839, 0.4494], ["O", 0.2557, 0.3253, 0.7134], ["Sc", 0.3912, 0.2109, 0.2853], ["Sc", 0.0198, 0.6319, 0.4363], ["O", 0.0585, 0.3269, 0.1573], ["Sc", 0.953, 0.4595, 0.0216], ["O", 0.1346, 0.4467, 0.9567], ["O", 0.5092, 0.8624, 0.4522], ["O", 0.1702, 0.0451, 0.6692], ["Sc", 0.8312, 0.7162, 0.622], ["Sc", 0.5428, 0.5879, 0.8799], ["O", 0.2522, 0.9831, 0.9658], ["Sc", 0.5859, 0.9986, 0.3467], ["Sc", 0.6458, 0.2135, 0.571], ["Sc", 0.4708, 0.4573, 0.3952], ["Sc", 0.8192, 0.9822, 0.7776], ["O", 0.7297, 0.8824, 0.629], ["Sc", 0.3871, 0.9625, 0.1182], ["O", 0.0129, 0.857, 0.1992], ["O", 0.1395, 0.705, 0.9855], ["Sc", 0.9266, 0.3759, 0.5172], ["Sc", 0.8593, 0.7415, 0.2374], ["Sc", 0.4284, 0.6728, 0.1379], ["O", 0.9541, 0.5953, 0.8897], ["Sc", 0.0496, 0.1314, 0.5484], ["O", 0.5963, 0.3806, 0.4939], ["O", 0.8637, 0.5466, 0.537], ["O", 0.5145, 0.8321, 0.1892], ["O", 0.7298, 0.6174, 0.7607], ["O", 0.6338, 0.7272, 0.9528], ["O", 0.5928, 0.4269, 0.7707], ["O", 0.2075, 0.597, 0.7717], ["O", 0.3749, 0.4825, 0.5751], ["O", 0.725, 0.6172, 0.2561], ["O", 0.1369, 0.1783, 0.8981], ["O", 0.882, 0.7656, 0.4337], ["O", 0.4647, 0.1231, 0.4249], ["O", 0.1864, 0.8501, 0.7723], ["O", 0.031, 0.7228, 0.6157], ["Sc", 0.4245, 0.3327, 0.7589], ["O", 0.4558, 0.6316, 0.3301], ["O", 0.8762, 0.794, 0.8001], ["Sc", 0.5582, 0.8186, 0.6247], ["Ti", 0.2419, 0.5701, 0.9516], ["O", 0.9113, 0.0408, 0.6314], ["O", 0.4433, 0.2221, 0.9073], ["O", 0.7944, 0.3348, 0.2025], ["Ti", 0.334, 0.6189, 0.6645], ["O", 0.6973, 0.1528, 0.7529], ["O", 0.4641, 0.694, 0.7387], ["O", 0.647, 0.3084, 0.002], ["O", 0.9843, 0.9847, 0.8951], ["O", 0.0458, 0.3099, 0.6294], ["O", 0.2226, 0.1873, 0.4784], ["O", 0.3843, 0.4704, 0.897], ["Sc", 0.1339, 0.7167, 0.1763], ["Sc", 0.1439, 0.9692, 0.2888], ["O", 0.0343, 0.9726, 0.4408], ["O", 0.4818, 0.1815, 0.6613], ["Ti", 0.1392, 0.0141, 0.8426], ["O", 0.9469, 0.2205, 0.4159], ["Sc", 0.4554, 0.3583, 0.0393], ["O", 0.8111, 0.0894, 0.1611], ["Sc", 0.0563, 0.7219, 0.8111], ["Sc", 0.0972, 0.3271, 0.8108], ["Sc", 0.7453, 0.3158, 0.8306], ["Sc", 0.1833, 0.4309, 0.2399], ["O", 0.7819, 0.5324, 0.0117], ["O", 0.3165, 0.3757, 0.363], ["O", 0.2693, 0.9446, 0.4493], ["O", 0.4836, 0.9412, 0.9587], ["Sc", 0.3393, 0.7867, 0.3865], ["O", 0.7042, 0.0028, 0.9279], ["O", 0.1582, 0.7336, 0.379], ["Sc", 0.6703, 0.205, 0.1453], ["Sc", 0.9297, 0.2177, 0.2344], ["O", 0.7255, 0.8728, 0.305]]}, "run_times": ["r²SCAN and HSE06 on the channel's crystal in our DFT code (4 atoms): 11 s on 16 vCPUs (Intel Xeon).", "melt and quench of the insulator on the channel with PET-MAD, 10 runs (289 atoms): 601 to 1,512 s each on 16 vCPUs (AMD EPYC, Intel Xeon).", "r²SCAN relaxation of the stack in our DFT code, 10 runs (379 atoms): 376 to 1,057 s each on 16 vCPUs (AMD EPYC, Intel Xeon).", "melt, quench and vibrations of the glass with PET-MAD, on its energy's gradient, 6 runs (107 atoms): 2,995 to 6,033 s each on 4 vCPUs (AMD EPYC).", "r²SCAN relaxation of the glass in our DFT code, 6 runs (107 atoms): 121 to 262 s each on 16 vCPUs (AMD EPYC, Intel Xeon).", "levels of the glass in our DFT code, once with HSE06 and twice with dielectric-dependent PBE0, 6 runs (107 atoms): 258 to 455 s each on 16 vCPUs (AMD EPYC, Intel Xeon)."]}